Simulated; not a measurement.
{"material": "P6₃/m Nb₃S₄(10-10) on P4₂/mnm MoO₂(001)", "family": "joints between two conductors", "design": {"substrate": "MoO2 P4_2/mnm", "film": "Nb3S4", "fit": 1}, "method": "One abrupt interface between two stoichiometric slabs in vacuum, at 0 K, with the film strained to the substrate. Indices are on the axes of each space group's standard setting. Each crystal was relaxed beforehand in r²SCAN+rVV10 in VASP. The learned potential PET-MAD ranked its faces and endings, and with D3 chose the arrangement, and but for magnetic metals and some other magnets set the film's thinning and inner displacements and each slab's far face, which DFT holds as they are. r²SCAN+rVV10 in our DFT code (PAW, 480 eV, dipole correction) relaxed up to 6 Å on each side of the interface, and the same atoms of each slab alone, for up to three pairs of endings. The values are those of the pair with the highest work of separation less the cost of its two cuts, which is the potential's less what the bare slabs gain in DFT.", "check_against_measurements": {"summary": "The works were compared with published values for 30 pairs. The 6 pairs of solid elements, whose values rest on estimated surface energies, were 0.27 J/m² off (root mean square), but the 24 of a metal on a carbide, nitride or boride, mostly measured as liquid drops and then raised by 28% (the median by which the solid metals' calculated surface energies exceed their liquids' measured surface tensions), were 1.3 J/m² too high on average, and their differences hardly beat predicting none (1.15 against 1.26 J/m²). The work functions of 41 faces, nearly all of elements, were 0.31 eV off, and 0.11 eV too low on average. Works between other compounds, and the distance, are unchecked. About a fifth of the library was added after this comparison: most of its magnets, ordered alloys and semimetals, every crystal of over 24 atoms, and those with Pr, Nd or a noble gas.", "properties": {"work of separation": {"bar": "missed, with an error in a change of 1.18 J/m², against a bar of 0.45 and 1.44 for predicting no change", "least_change_taken_as_resolved": "1.45 J/m²"}, "contact potential": {"bar": "missed, with an error in a change of 0.41 eV, against a bar of 0.30 and 0.82 for predicting no change", "least_change_taken_as_resolved": "0.45 eV"}}}, "warnings": ["MoO₂ is taken to have no magnetic order, and so has no spin here, whether or not r²SCAN would give it a moment.", "Nothing tests how far the two crystals would react in time, or whether this interface could be grown. Other faces, endings or oxygen contents can give very different values."], "substrate": {"formula": "MoO2", "space_group": "P4_2/mnm", "lattice_lengths_A": [4.912, 4.912, 2.706], "face": "(001)", "cells_in_the_ending": 1, "outer_planes_before_relaxing": "MoO₂, MoO₂ at 1.4 Å, MoO₂ at 2.7 Å", "on_the_relaxed_bare_face": "each element's outermost atom lies at a depth of 0.0 Å for O and 0.2 Å for Mo", "bare_work_function_eV": 4.28}, "film": {"formula": "Nb3S4", "space_group": "P6_3/m", "lattice_lengths_A": [9.586, 9.586, 3.385], "face": "(10-10)", "cells_in_the_ending": 1, "outer_planes_before_relaxing": "Nb, S at 0.5 Å, S at 1.4 Å, Nb at 1.9 Å", "on_the_relaxed_bare_face": "each element's outermost atom lies at a depth of 0.0 Å for Nb and 0.2 Å for S", "note": "The lattice lengths are the unstrained crystal's, and the bare levels the strained film's.", "bare_work_function_eV": 3.59}, "fit": "3 cells of Nb₃S₄(10-10) on 4 of MoO₂(001), with [0001] along [100], in 96.5 Å² and 192 atoms; the film is strained by +2.5% and −3.2% in the plane and +1.0% along its normal", "values": {"work_of_separation_J_per_m2": 1.76, "shortest_distance_across_A": 1.97, "contact_potential_eV": -0.68}, "standard_errors": {}, "definitions": {"work_of_separation_J_per_m2": "The energy to part the interface into two relaxed slabs, with the film still strained.", "shortest_distance_across_A": "The shortest distance between an atom of the substrate and one of the film.", "contact_potential_eV": "The film's work function less the substrate's, on the bare faces that join."}, "search": ["the learned potential PET-MAD, with D3's dispersion, relaxed 32 placings of 2 pairs of endings, and has a work of separation of 1.84 J/m² for this one", "MoO₂ ends, before relaxing and in one cell of its face, in MoO₂, MoO₂ at 1.4 Å, MoO₂ at 2.7 Å", "Nb₃S₄ ends, before relaxing and in one cell of its face, in Nb, S at 0.5 Å, S at 1.4 Å, Nb at 1.9 Å"], "other_endings": ["in the same DFT with Nb₃S₄ ending in S, S₂ at 0.4 Å, Nb at 0.7 Å, Nb₂ at 1.8 Å, which ranks 1.05 J/m² behind: contact potential +0.89 eV and work of separation 0.69 J/m², with a bare work function of 5.17 eV for Nb₃S₄ and S–Mo nearest across (its joined cell's furthest atom, of O, moved 0.30 Å)"], "bonding": "shortest distance across 1.97 Å (Nb–O, the film's atom first); contacts within 1.17 times their covalent radii and 0.7 Å of both atoms' shortest: Nb–O 5.2 per nm² at 1.97–2.26 Å, S–Mo 3.1 per nm² at 2.31–2.60 Å", "structure": {"cell_A": [[9.824, 0.0, 0.0], [0.0, 9.824, 0.0], [0.0, 0.0, 40.96]], "symbols": "Mo O O Mo O O Mo O O Mo O O Mo O O Mo O O Mo O O Mo O O Mo O O Mo O O Mo O O Mo O O Mo O O Mo O O Mo O O Mo O O Mo O O Mo O O Mo O O Mo O O Mo O O Mo O O Mo O O Mo O O Mo O O Mo O O Mo O O Mo O O Mo O O Mo O O Mo O O Mo O O Mo O O Mo O O Mo O O Mo O O S S S Nb Nb Nb Nb S S S Nb S S Nb S S S Nb Nb Nb Nb S S S Nb S S Nb S S S Nb Nb Nb Nb S S S Nb S S Nb S S S Nb Nb Nb Nb S S S Nb S S Nb S S S Nb Nb Nb Nb S S S Nb S S Nb S S S Nb Nb Nb Nb S S S Nb S S Nb", "substrate_atoms": 108, "positions_from_the_learned_potential_A": [[9.82, 9.82, 6.78], [3.61, 3.61, 6.53], [1.31, 1.31, 6.53], [2.45, 2.45, 7.89], [3.82, 1.09, 7.93], [1.09, 3.82, 7.93], [0.0, 9.82, 9.22], [3.54, 3.53, 9.22], [1.38, 1.38, 9.22], [2.46, 2.45, 10.45], [3.85, 1.06, 10.63], [1.06, 3.85, 10.63], [0.0, 0.0, 12.04], [3.53, 3.53, 12.04], [1.38, 1.38, 12.04], [2.44, 2.47, 13.5], [3.81, 1.05, 13.4], [1.07, 3.88, 13.42], [0.0, 9.82, 14.74], [3.59, 3.49, 14.76], [1.31, 1.42, 14.74], [2.44, 2.46, 16.04], [3.69, 0.94, 16.17], [1.15, 3.91, 16.16], [0.04, 0.05, 17.2], [3.52, 3.45, 17.39], [1.23, 1.37, 17.47], [9.82, 4.91, 6.78], [3.61, 8.52, 6.53], [1.31, 6.22, 6.53], [2.45, 7.36, 7.89], [3.82, 6.0, 7.93], [1.09, 8.73, 7.93], [0.0, 4.91, 9.22], [3.54, 8.45, 9.22], [1.38, 6.29, 9.22], [2.46, 7.37, 10.45], [3.85, 5.97, 10.63], [1.06, 8.76, 10.63], [0.0, 4.91, 12.04], [3.53, 8.44, 12.04], [1.38, 6.29, 12.04], [2.45, 7.38, 13.47], [3.8, 5.98, 13.35], [1.08, 8.77, 13.39], [9.82, 4.92, 14.86], [3.61, 8.42, 14.73], [1.35, 6.3, 14.75], [2.51, 7.33, 15.97], [3.88, 5.89, 16.08], [1.15, 8.76, 16.09], [9.75, 4.83, 17.44], [3.6, 8.14, 17.56], [1.38, 6.41, 17.34], [4.91, 9.82, 6.78], [8.52, 3.61, 6.53], [6.22, 1.31, 6.53], [7.37, 2.45, 7.89], [8.74, 1.09, 7.93], [6.0, 3.82, 7.93], [4.91, 9.82, 9.22], [8.45, 3.53, 9.22], [6.29, 1.38, 9.22], [7.37, 2.45, 10.45], [8.76, 1.06, 10.63], [5.97, 3.85, 10.63], [4.91, 0.0, 12.04], [8.44, 3.53, 12.04], [6.29, 1.38, 12.04], [7.38, 2.44, 13.51], [8.73, 1.05, 13.38], [6.04, 3.83, 13.33], [4.9, 0.02, 14.77], [8.48, 3.53, 14.75], [6.21, 1.45, 14.73], [7.37, 2.5, 16.07], [8.61, 0.98, 16.06], [5.99, 3.99, 16.15], [5.05, 0.1, 17.26], [8.55, 3.4, 17.28], [6.23, 1.42, 17.47], [4.91, 4.91, 6.78], [8.52, 8.52, 6.53], [6.22, 6.22, 6.53], [7.37, 7.36, 7.89], [8.74, 6.0, 7.93], [6.0, 8.73, 7.93], [4.91, 4.91, 9.22], [8.45, 8.45, 9.22], [6.29, 6.29, 9.22], [7.37, 7.37, 10.45], [8.76, 5.97, 10.63], [5.97, 8.76, 10.63], [4.91, 4.91, 12.04], [8.44, 8.44, 12.04], [6.29, 6.29, 12.04], [7.37, 7.36, 13.48], [8.76, 5.95, 13.42], [6.0, 8.78, 13.4], [4.93, 4.9, 14.54], [8.5, 8.4, 14.75], [6.25, 6.3, 14.76], [7.37, 7.37, 15.99], [8.68, 5.94, 16.2], [6.04, 8.79, 16.1], [4.74, 4.78, 17.39], [8.45, 8.44, 17.53], [6.33, 6.63, 17.63], [1.49, 9.68, 34.43], [3.13, 6.67, 34.15], [3.13, 3.07, 33.91], [1.49, 4.86, 33.51], [3.13, 0.55, 32.79], [1.49, 8.02, 32.63], [3.13, 3.81, 31.5], [1.49, 5.65, 31.24], [1.49, 1.82, 31.25], [3.13, 8.73, 30.94], [3.13, 1.05, 29.39], [3.13, 3.5, 28.95], [1.49, 9.74, 27.95], [1.49, 2.37, 27.51], [1.49, 4.58, 26.05], [3.13, 1.69, 25.64], [3.13, 7.7, 25.52], [1.49, 9.53, 25.33], [3.12, 5.3, 24.39], [1.48, 3.0, 24.13], [3.13, 8.61, 23.21], [1.49, 0.6, 22.99], [1.49, 6.62, 22.86], [3.13, 3.72, 22.46], [3.13, 5.89, 21.01], [3.13, 8.36, 20.54], [1.42, 4.67, 19.64], [1.53, 7.1, 19.18], [8.04, 9.68, 34.43], [9.68, 6.67, 34.15], [9.68, 3.07, 33.91], [8.04, 4.86, 33.51], [9.68, 0.55, 32.79], [8.04, 8.02, 32.63], [9.68, 3.81, 31.5], [8.04, 5.65, 31.24], [8.04, 1.82, 31.25], [9.68, 8.73, 30.94], [9.68, 1.05, 29.39], [9.68, 3.5, 28.95], [8.04, 9.74, 27.95], [8.04, 2.37, 27.51], [8.04, 4.58, 26.05], [9.68, 1.69, 25.64], [9.68, 7.7, 25.52], [8.04, 9.53, 25.33], [9.68, 5.31, 24.39], [8.05, 3.0, 24.14], [9.68, 8.61, 23.2], [8.04, 0.59, 22.99], [8.06, 6.64, 22.91], [9.67, 3.74, 22.47], [9.64, 5.94, 21.0], [9.69, 8.39, 20.42], [8.01, 4.84, 19.59], [7.93, 7.21, 19.09], [4.77, 9.68, 34.43], [6.41, 6.67, 34.15], [6.4, 3.07, 33.91], [4.77, 4.86, 33.51], [6.4, 0.55, 32.79], [4.77, 8.02, 32.63], [6.4, 3.81, 31.5], [4.77, 5.65, 31.24], [4.76, 1.82, 31.25], [6.41, 8.73, 30.94], [6.4, 1.05, 29.39], [6.4, 3.5, 28.95], [4.77, 9.74, 27.95], [4.77, 2.37, 27.51], [4.77, 4.58, 26.05], [6.4, 1.69, 25.64], [6.4, 7.7, 25.52], [4.77, 9.53, 25.33], [6.4, 5.31, 24.39], [4.77, 3.0, 24.13], [6.4, 8.6, 23.2], [4.77, 0.6, 22.99], [4.75, 6.62, 22.89], [6.42, 3.72, 22.48], [6.43, 5.94, 21.16], [6.38, 8.35, 20.52], [4.87, 4.85, 19.72], [4.79, 7.28, 18.95]], "relaxed_positions_A": [[9.82, 9.82, 6.78], [3.61, 3.61, 6.53], [1.31, 1.31, 6.53], [2.45, 2.45, 7.89], [3.82, 1.09, 7.93], [1.09, 3.82, 7.93], [0.0, 9.82, 9.22], [3.54, 3.53, 9.22], [1.38, 1.38, 9.22], [2.46, 2.45, 10.45], [3.85, 1.06, 10.63], [1.06, 3.85, 10.63], [0.0, 0.0, 12.04], [3.53, 3.53, 12.04], [1.38, 1.38, 12.04], [2.46, 2.44, 13.5], [3.85, 1.04, 13.42], [1.11, 3.82, 13.34], [0.0, 9.83, 14.77], [3.56, 3.53, 14.74], [1.33, 1.41, 14.75], [2.37, 2.53, 16.04], [3.74, 1.04, 16.2], [1.02, 3.95, 16.04], [0.01, 0.06, 17.21], [3.44, 3.6, 17.37], [1.24, 1.4, 17.41], [9.82, 4.91, 6.78], [3.61, 8.52, 6.53], [1.31, 6.22, 6.53], [2.45, 7.36, 7.89], [3.82, 6.0, 7.93], [1.09, 8.73, 7.93], [0.0, 4.91, 9.22], [3.54, 8.45, 9.22], [1.38, 6.29, 9.22], [2.46, 7.37, 10.45], [3.85, 5.97, 10.63], [1.06, 8.76, 10.63], [0.0, 4.91, 12.04], [3.53, 8.44, 12.04], [1.38, 6.29, 12.04], [2.45, 7.4, 13.46], [3.82, 6.01, 13.34], [1.07, 8.79, 13.41], [9.83, 4.91, 14.58], [3.58, 8.43, 14.76], [1.35, 6.29, 14.69], [2.48, 7.31, 15.95], [3.87, 5.92, 16.02], [1.13, 8.74, 16.14], [9.72, 4.84, 17.69], [3.67, 8.2, 17.51], [1.37, 6.29, 17.33], [4.91, 9.82, 6.78], [8.52, 3.61, 6.53], [6.22, 1.31, 6.53], [7.37, 2.45, 7.89], [8.74, 1.09, 7.93], [6.0, 3.82, 7.93], [4.91, 9.82, 9.22], [8.45, 3.53, 9.22], [6.29, 1.38, 9.22], [7.37, 2.45, 10.45], [8.76, 1.06, 10.63], [5.97, 3.85, 10.63], [4.91, 0.0, 12.04], [8.44, 3.53, 12.04], [6.29, 1.38, 12.04], [7.37, 2.44, 13.48], [8.74, 1.03, 13.41], [6.02, 3.82, 13.34], [4.91, 0.02, 14.82], [8.47, 3.54, 14.69], [6.23, 1.43, 14.77], [7.36, 2.54, 16.01], [8.65, 1.05, 16.08], [5.99, 3.96, 16.09], [5.05, 0.07, 17.26], [8.57, 3.51, 17.29], [6.26, 1.42, 17.4], [4.91, 4.91, 6.78], [8.52, 8.52, 6.53], [6.22, 6.22, 6.53], [7.37, 7.36, 7.89], [8.74, 6.0, 7.93], [6.0, 8.73, 7.93], [4.91, 4.91, 9.22], [8.45, 8.45, 9.22], [6.29, 6.29, 9.22], [7.37, 7.37, 10.45], [8.76, 5.97, 10.63], [5.97, 8.76, 10.63], [4.91, 4.91, 12.04], [8.44, 8.44, 12.04], [6.29, 6.29, 12.04], [7.36, 7.38, 13.47], [8.72, 6.01, 13.34], [5.97, 8.8, 13.43], [4.92, 4.91, 14.56], [8.49, 8.41, 14.75], [6.27, 6.29, 14.73], [7.43, 7.3, 15.97], [8.79, 5.89, 16.08], [6.08, 8.76, 16.11], [4.75, 4.82, 17.4], [8.45, 8.38, 17.48], [6.34, 6.46, 17.57], [1.55, 9.64, 34.4], [3.19, 6.63, 34.12], [3.19, 3.03, 33.88], [1.55, 4.81, 33.48], [3.19, 0.5, 32.76], [1.55, 7.97, 32.6], [3.19, 3.76, 31.47], [1.55, 5.61, 31.21], [1.55, 1.77, 31.22], [3.19, 8.69, 30.91], [3.19, 1.01, 29.36], [3.19, 3.46, 28.92], [1.55, 9.7, 27.92], [1.55, 2.33, 27.48], [1.55, 4.53, 26.02], [3.19, 1.65, 25.61], [3.19, 7.66, 25.49], [1.55, 9.48, 25.29], [3.18, 5.25, 24.37], [1.55, 2.96, 24.09], [3.19, 8.56, 23.17], [1.55, 0.54, 22.95], [1.55, 6.57, 22.82], [3.19, 3.67, 22.43], [3.2, 5.84, 20.94], [3.17, 8.31, 20.51], [1.48, 4.56, 19.64], [1.55, 7.01, 19.15], [8.1, 9.64, 34.4], [9.74, 6.63, 34.12], [9.74, 3.03, 33.88], [8.1, 4.81, 33.48], [9.74, 0.5, 32.76], [8.1, 7.97, 32.6], [9.74, 3.76, 31.47], [8.1, 5.61, 31.21], [8.1, 1.77, 31.22], [9.74, 8.69, 30.91], [9.74, 1.01, 29.36], [9.74, 3.46, 28.92], [8.1, 9.7, 27.92], [8.1, 2.33, 27.48], [8.1, 4.53, 26.02], [9.74, 1.65, 25.61], [9.74, 7.66, 25.49], [8.1, 9.48, 25.29], [9.74, 5.25, 24.37], [8.1, 2.96, 24.11], [9.74, 8.57, 23.17], [8.1, 0.54, 22.94], [8.12, 6.6, 22.87], [9.73, 3.68, 22.44], [9.69, 5.87, 20.98], [9.7, 8.33, 20.36], [8.05, 4.67, 19.67], [8.0, 7.05, 18.99], [4.82, 9.64, 34.4], [6.46, 6.63, 34.12], [6.46, 3.03, 33.88], [4.82, 4.81, 33.48], [6.46, 0.5, 32.76], [4.83, 7.97, 32.6], [6.46, 3.76, 31.47], [4.82, 5.61, 31.21], [4.82, 1.77, 31.22], [6.46, 8.69, 30.91], [6.46, 1.01, 29.36], [6.46, 3.46, 28.92], [4.82, 9.7, 27.92], [4.82, 2.33, 27.48], [4.82, 4.53, 26.02], [6.46, 1.65, 25.61], [6.46, 7.66, 25.49], [4.82, 9.48, 25.29], [6.46, 5.25, 24.37], [4.83, 2.97, 24.1], [6.45, 8.56, 23.16], [4.82, 0.54, 22.94], [4.8, 6.59, 22.84], [6.47, 3.68, 22.44], [6.49, 5.92, 21.12], [6.46, 8.32, 20.37], [4.97, 4.72, 19.7], [4.78, 7.24, 18.89]], "largest_force_eV_per_A": 0.075}, "run_times": ["structure search with the learned potential PET-MAD and D3 (192 atoms): 683 s on 16 vCPUs (AMD EPYC).", "r²SCAN+rVV10 relaxation of a slab in our DFT code, 5 runs (84 to 192 atoms): 87 to 1,169 s each on 16 vCPUs (AMD EPYC, Intel Xeon).", "r²SCAN+rVV10 single point of a slab in our DFT code, 2 runs (192 atoms): 213 to 390 s each on 60 vCPUs (Intel Xeon).", "r²SCAN+rVV10 single point of a slab in our DFT code, 3 runs (84 to 108 atoms): 64 to 102 s each on 16 vCPUs (AMD EPYC)."]}